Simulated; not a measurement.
{"formula": "Ru5Zn2B4", "space_group": "Pbam", "property": "orbital make-up of the electronic states", "method": {"name": "r²SCAN, with Löwdin's projections of the states", "program": "our DFT code", "known_error": "In our tests on 61 crystals, our DFT code and VASP agreed within 0.05 eV on a centre and 1 point on a share nine times in ten, but another choice of orbitals often changes a share by 10 to 60% of itself, and typically moves a centre by 0.1 eV, or by 0.3 for an early metal's d and 0.7 for a metal's p."}, "notes": ["Our DFT code projects the states on free atoms' orbitals, made orthogonal by Löwdin's method, and our own script averages over energy, so counts and shares are approximate.", "A shell's centre is the mean energy of the middle 80% of its filled states, over all its element's atoms, and its marks are the means around their 10% and 90% points. Its count includes its share of the bonds, so a formally empty shell has one too.", "In our tests against measurement (in arXiv:1505.05245 and arXiv:2007.11150), r²SCAN put the d states of Zn and Cd 1.6 to 3.2 eV too high.", "Energies are from the Fermi level, and states are counted down to −12 eV, or −17 for Zn 3d and B 2p. A shell may have gaps between its marks, so its centre is a mean and needn't be a level. Weight in a distant band can pull a mark far out, and the centre too.", "Densities of states are of both spins, and are converged to about 5%, except beside narrow peaks and in dips. Those at the Fermi level are averaged over about 0.1 eV, so beside a steep edge they take in its tail.", "The rest of the states lies in shells that aren't named, such as most elements' outer s, or in no orbital, as between the atoms. Most metals' empty p shells aren't projected on, so their neighbours' counts and shares take in part of that weight."], "structure": {"cell": {"a": 8.274, "b": 9.964, "c": 2.92}, "sites": [["Ru", "2a", 0, 0, 0], ["Ru", "4g", 0.1238, 0.2671, 0], ["Ru", "4g", 0.1525, 0.5517, 0], ["Zn", "4h", 0.1288, 0.8093, 0.5], ["B", "4h", 0.0452, 0.4125, 0.5], ["B", "4h", 0.1504, 0.104, 0.5]], "relaxed_in": "r²SCAN", "starting_structure": "a guess, made by putting other elements into another crystal's structure, and relaxing or resizing it with learned potentials"}, "values": {"filled_shells": {"Ru 4d": {"electrons_per_atom": 7.3, "centre_eV": -2.98, "lower_mark_eV": -6.7, "upper_mark_eV": -0.6}, "Zn 3d": {"electrons_per_atom": 10.0, "centre_eV": -7.02, "lower_mark_eV": -7.4, "upper_mark_eV": -6.0}, "B 2p": {"electrons_per_atom": 2.4, "centre_eV": -4.59, "lower_mark_eV": -7.9, "upper_mark_eV": -1.5}}, "states_at_the_fermi_level_per_eV_per_atom": 0.37, "mean_states_per_eV_per_atom_in_ranges_from_the_fermi_level": {"−1.5 to 0 eV": 0.7, "−0.3 to 0 eV": 0.58, "0 to 0.3 eV": 0.25, "0 to 1.5 eV": 0.27}, "shares_at_the_fermi_level_percent": {"Ru 4d": 85, "B 2p": 8, "Zn 3d": 2, "the rest": 6}, "states_at_the_fermi_level_per_eV_per_atom_of_its_element": {"Ru 4d": 0.7, "Zn 3d": 0.033, "B 2p": 0.081}}, "ground_state": {"method": "r²SCAN", "program": "our DFT code", "energy_above_hull_meV_per_atom": 43, "magnetic_order": "none"}, "notes_on_the_results": {"notes": ["Within 1.5 eV of the Fermi level the density of states, per eV and atom and averaged over about 0.1 eV, is highest (0.88) at the lower end of that range. Within 1.5 eV of the Fermi level it is lowest (0.12) at +0.50 eV."]}, "run_times": {"this_property": ["Our DFT code, r²SCAN single point with density of states (22 atoms, 240 k-points, 1,232-point k-mesh for the density of states): 2.3 min on 16 vCPUs (Intel Xeon)."]}}